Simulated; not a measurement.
{"formula": "Y2Ti2Ge2N", "space_group": "I4/mmm", "property": "a calculation that gave no result", "of": {"calculation": "the spins' linear response", "settings": {"transition": "Curie", "functional": "r2SCAN"}}, "method": {"name": "the spins' linear response, for the crystal as relaxed in r²SCAN", "program": "dft"}, "notes": ["The remaining notes are on the crystal's structure and ground state.", "r²SCAN can give a metal moments that are too large, or that the real one lacks, and can choose the wrong order."], "caution": "The crystal's structure or ground state is in some doubt; see the notes after the results.", "structure": {"cell": {"a": 4.123, "c": 15.04}, "sites": [["Y", "4e", 0, 0, 0.1679], ["Ti", "4c", 0, 0.5, 0], ["Ge", "4e", 0, 0, 0.3726], ["N", "2a", 0, 0, 0]], "relaxed_in": "r²SCAN", "starting_structure": "a calculated one from the Alexandria database"}, "ground_state": {"method": "r²SCAN", "program": "dft", "energy_above_hull_meV_per_atom": 4, "magnetic_order": "ferromagnetic", "kind_of_order_is_decided_in_this_method": false}, "notes_on_the_results": {"notes": ["The calculation in r²SCAN gave no ordering temperature. In this calculation the moments die, so there is nothing to couple.", "The remaining notes are on the crystal's structure and ground state.", "The magnetic order is undecided, since the lowest states are too close to rank with confidence."]}, "run_times": {"this_calculation": ["r²SCAN single point (7 atoms, 147 k-points, spin-polarised, light settings): 9 s on 4 vCPUs (AMD EPYC)."]}}